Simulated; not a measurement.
{"property": "adsorption energy", "adsorbate": "EtOH", "adsorbate_name": "ethanol", "adsorbate_formula": "C2H6O", "surface": "bare CoSi₂(111), ending in a Si–Co–Si trilayer", "series": ["Adsorption of water and the alcohols, ROH, on bare CoSi₂(111), ending in a Si–Co–Si trilayer, changing the group R", "Adsorption of ethyl compounds, EtX, on bare CoSi₂(111), ending in a Si–Co–Si trilayer, changing the head group X", "Adsorption of EtOH on bare silicides and aluminides, changing the compound"], "definition": "The energy of the slab with one adsorbate, less those of the relaxed clean slab and the free adsorbate, so that a negative one means binding. It has no zero-point, thermal or spin–orbit term.", "method": "Plane-wave PAW DFT, with a dipole correction and Gaussian smearing of 0.2 eV, extrapolated to none. r²SCAN+rVV10 relaxed the slabs at a cutoff of 570 eV with a shifted 3×3 mesh. rev-vdW-DF2 and vdW-DF2 each relaxed the lowest structure and its references again, with no search of its own (so a looser form may be lower in it) and with the slab scaled to its own lattice, at 510 eV (570 for vdW-DF2). The free adsorbate is in a box, at Γ with 0.01 eV of smearing, relaxed from a conformer that the learned potential OrbMol chose. The DFT code's cutoffs are the middle of a smooth edge, and its single points have its search for lower electronic states. The slab's runs have no spin.", "slab": "The slab was cut from the bulk crystal, with 3 Si–Co–Si trilayers. The lowest is held at the bulk's places. Its cell has 54 Si and 27 Co, and one adsorbate on one side, which is 0.91 per nm².", "search": "The learned potential PET-MAD with D3 and another learned potential proposed poses from 240 starts and 48 further moves. DFT took a few steps in 10 trials, and went on to relax 5. The search was for the whole molecule, and didn't look for its reactions, whose products may lie much lower. Starts were put in contact, so a barrier may lie between the gas and a structure here.", "known_errors": "This sort of face wasn't checked against measurements. On others r²SCAN+rVV10 mostly bound small adsorbates too strongly, with mean errors of 23% for atoms, radicals and CO on bare metals, 31% for other molecules there and 41% on bare conducting compounds. Against the RPA on its own structures, on Cu, Ru, Mo and TiN, r²SCAN+rVV10 bound molecules more strongly by 0.42 eV on average (44%, in 38 cases), and atoms and radicals by 0.45 eV (12%, in 17). rev-vdW-DF2 did so by 21% and 13%. In 70 random cases, two searches that were at least as thorough as this one differed by over 0.05 eV in five (by up to 1.2 eV, or about 50%), and in a sixth only one of them found a minimum with the molecule whole. So a lower structure is missed in a few per cent or more. In 25 cases, 1.3 to 2 times the area moved the energy by 0.02 eV on average (1%), and 0.19 at most. On ten metallic faces two more held layers moved CO's and O's energies by 0.06 eV on average (2%), and by 0.13 at most.", "adsorption_energy_eV": {"r²SCAN+rVV10": -0.88, "rev-vdW-DF2": -0.68, "vdW-DF2": -0.34}, "agreement": "The 3 functionals agree on the sign. They span 0.54 eV, or 61% of r²SCAN+rVV10's value.", "log10_of_the_desorption_rate_per_s": {"about": "Only an estimate, which takes the binding energy for the barrier. Its prefactor of 1e16 per second is assumed, and could be off by two or three powers of ten. Each 0.1 eV of error in the energy is about another, and r²SCAN+rVV10 mostly binds too strongly, so the true rate is probably higher, and may lie outside the range. A reaction may come first.", "150 °C": {"r²SCAN+rVV10": 6, "range_over_the_functionals": [6, 12]}, "300 °C": {"r²SCAN+rVV10": 8, "range_over_the_functionals": [8, 13]}}, "in_r²SCAN+rVV10": {"geometry": {"about": "A bond here is a distance within 0.4 Å of the sum of two covalent radii, or 0.3 Å with H.", "binding": "Its O is bonded to 1 Si of the surface.", "bonds_to_the_surface": {"adsorbate O (which had bonds to 1 C and 1 H) to surface Si": {"ang": [1.88], "bond_index_ICOBI": [0.42]}}, "height_of_its_lowest_O_over_the_outermost_Si_ang": 1.78, "its_most_changed_bonds_free_and_adsorbed_ang": {"C–O": [[1.426, 1.48]], "O–H": [[0.96, 0.973]]}, "angles_free_and_adsorbed_deg": {"at its bonded O": [[108.3], [113.7]]}, "largest_move_in_the_slab_but_for_H_ang": {"Si": 0.11}, "shortest_distance_to_its_periodic_images_ang": 8.33}, "parts_of_the_energy_eV": {"straining_the_slab": 0.05, "straining_the_adsorbate": 0.12, "joining_the_two_in_those_shapes": -1.05}, "rVV10's_term_within_the_whole_eV": -0.27, "bader_charges_e": {"net_on_the_adsorbate's_atoms": -0.06, "at_its_closest_bonds_before_and_after": {"adsorbate O (which had bonds to 1 C and 1 H)": [-1.11, -1.28], "surface Si": [0.41, 0.85]}}, "dipole_of_the_free_adsorbate_debye": 1.54, "work_function_clean_and_covered_eV": [5.33, 4.09], "structure": {"about": "In Å, from the slab's nearest atom, with z along the outward normal.", "cell_ang": [[11.259, 0.0, 0.0], [-5.629, 9.75, 0.0], [0.0, 0.0, 29.0]], "adsorbate": ["C 1.42 0.96 3.48", "C 0.85 -0.27 2.84", "O -0.20 0.08 1.87", "H 0.66 1.52 4.03", "H 1.87 1.62 2.73", "H 2.20 0.67 4.19", "H 1.59 -0.81 2.25", "H 0.39 -0.95 3.55", "H -0.72 0.87 2.12"], "nearest_atoms_of_the_slab": ["Si 0.00 0.00 0.00", "Co -1.87 1.09 -0.65", "Si 1.90 3.24 0.07", "Si 3.76 0.01 0.09", "Si 1.88 -3.25 0.09", "Si -1.87 3.23 0.09", "Co 0.02 -2.17 -0.64", "Co 1.90 1.08 -0.64", "Si 1.92 -1.10 -1.33", "Si -3.73 0.01 0.08", "Si 0.02 2.18 -1.34", "Co 3.78 -2.17 -0.52", "Si -1.87 -1.09 -1.33"]}}, "as_the_other_functionals_relaxed_it": {"rev-vdW-DF2": {"lattice_longer_by_percent": 0.8, "bond_from_its_O_to_Si_ang": 1.94}, "vdW-DF2": {"lattice_longer_by_percent": 3.1, "bond_from_its_O_to_Si_ang": 2.16}}, "orbital_levels_from_the_vacuum_eV": {"about": "An empty level within 1.2 eV of the vacuum is left out.", "r²SCAN+rVV10": {"free_adsorbate": {"highest_filled": -6.51}}}, "runs_below": "They are those on the slab with its adsorbate, and any that ran out of memory. The references' had like inputs, and are left out with their warnings. The first steps were stopped after six on purpose, which the DFT code can call a failure.", "run_times": ["relaxations with a learned potential, and not DFT (90 atoms): 34 s on one shared H100.", "search for poses with the learned potential PET-MAD-S 1.6.0 and D3 (90 atoms): 1,343 s on 16 vCPUs (AMD EPYC).", "r²SCAN+rVV10 first steps from several poses in the DFT code, 3 runs (90 atoms): 670 to 1,347 s each on 8 vCPUs (AMD EPYC).", "r²SCAN+rVV10 relaxation, 5 runs (90 atoms): 312 to 1,367 s each on 8 vCPUs (AMD EPYC, Intel Xeon).", "r²SCAN+rVV10 single point, 3 runs (90 atoms): 256 to 1,502 s each on 8 vCPUs (AMD EPYC, Intel Xeon).", "rev-vdW-DF2 relaxation (90 atoms): 668 s on 8 vCPUs (AMD EPYC).", "rev-vdW-DF2 single point (90 atoms): 155 s on 8 vCPUs (Intel Xeon).", "vdW-DF2 relaxation (90 atoms): 1,289 s on 8 vCPUs (Intel Xeon).", "vdW-DF2 single point (90 atoms): 99 s on 8 vCPUs (AMD EPYC)."]}